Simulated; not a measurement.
{"property": "formation energy and charge levels of a defect in a 2D semiconductor or insulator", "host": "monolayer MoSe₂ (2H)", "formula": "MoSe2", "defect": "Co on a site of Mo beside a vacancy on a site of Se", "symbol": "Co_Mo–v_Se", "series": ["Atoms on a site of Mo, beside a vacancy on a site of Se, in monolayer MoSe₂, with what is put in changing", "Monolayers with Co on the site of a cation beside a vacancy on the site of an anion, with the host changing"], "method": "Plane-wave PAW DFT in our DFT code, on a free-standing monolayer that repeats only in its plane, with no symmetry and no vibrations. r²SCAN+rVV10 made 109 rough relaxations in a cell of 48 sites at one k-point, from different sites, remade bonds, random moves and net spins, and from the lowest neutral shapes among 120 relaxations in the learned potential PET-MAD and in another. r²SCAN+rVV10 relaxed the lowest few at each charge in the main cell of 108 sites at Γ, and HSE06, which has no dispersion here, relaxed the lowest few of those, and each charge's shape at the next. r²SCAN+rVV10 also tried HSE06's lowest. rev-vdW-DF2 relaxed only r²SCAN+rVV10's lowest, or failing that HSE06's. Each of these three functionals has its own lattice, which is held. Forces were brought under 0.025 eV/Å. The charges from −2 to +2 were tried. The screened hybrid is a single point on HSE06's structure. It is r²SCAN with a share of exact exchange that follows the sheet's calculated screening, from 6% at short range to 100% at long range. Spin–orbit coupling is only in the values that name it, which are single points with any moment along the normal. Each listed charge's lowest state in the main cell was tested by our DFT code's search for lower electronic states. A charged cell is corrected to a lone defect by our own form of the dielectric-slab correction (after Komsa and others, Phys. Rev. X 4, 031044), with r²SCAN+rVV10's static polarisabilities and the far atoms' potentials.", "lab_check_and_known_error": "This kind missed its lab check for levels, sites and ionisation energies, and passed it for the type of doping. The levels were measured by tunnelling in Mo and W dichalcogenides on substrates, while these sheets are free, and are themselves uncertain by 0.1 to 0.35 eV. With spin–orbit shifts added, HSE06's one-electron levels missed 21 measured depths by 0.30 eV on average (14% of the gap, against a mark of 10%), mostly by being shallower, and ordered 87% of clearly different pairs rightly. Its charge transition levels missed 12 by 0.29 eV (15%), the screened hybrid's by 0.27 (14%), and both ordered only 55% rightly. HSE06 had the measured type of doping in 24 of 26 cases, and the site, shape or spin in 10 of 14, some of them measured on thicker crystals, and two hosts' ionisation energies missed by 3% on average. Before doubtful measurements were set aside those were 25 of 29, 10 of 15 and, for three hosts, 6%. No formation energy was checked against a measurement. In r²SCAN+rVV10, and mostly in Mo and W dichalcogenides, a cell about twice as large moved formation energies and levels by 0.02 eV on average (under 1% of the mean energy or gap), though a shallow carrier's can move by 0.2. In that functional VASP repeated 49 formation energies to 0.02 eV on average (0.7% of their mean size), and 99 levels to under 0.01 eV (0.3% of the gap). In 59 cases from across this kind, a search with three times the starts found an HSE06 state that was over 0.1 eV lower (4% of a typical gap) at 10 of 195 charges, by up to 0.85 eV, though at none in a Mo or W dichalcogenide.", "definitions": "A defect counts as named while its guests stay near their sites and no other atom leaves its own by most of a bond. Other defects of the same atoms, such as swaps, weren't searched in full. Charge transition levels are thermodynamic, between the lowest shapes and spins found at each charge, and include the weakly screened energy of charging a sheet in vacuum. Of the band gaps, only the screened hybrid's and G₀W₀'s have that energy too, so a level just beyond another method's edge (a negative depth) can be inside a free sheet's gap. The screened hybrid's depths can be a few tenths of an eV too large, as its gap is mostly wider than G₀W₀'s and lacks spin–orbit coupling. A substrate or a dielectric would narrow the gap, and make donors and acceptors shallower. A carrier spreads over the cell if its mean weight on the outer half of the atoms is over 60% of that on all. A charge that is only such a carrier isn't counted, and a method that doesn't hold a charge has no value for its levels. A defect that is positive at mid-gap acts as a donor, and one that is negative as an acceptor, while a neutral one may still be a deep trap. There two charges are given where a level lies within 0.1 eV, and a neutral defect's spread carrier counts as given up. The screening length is 2π times the in-plane polarisability. One-electron levels are Kohn–Sham eigenvalues above that method's valence band, aligned by the far atoms with no charge correction. They're among the ten bands on either side of the last filled one, less those that spread over the cell. Without spin or spin–orbit coupling each holds two electrons. HSE06's solid reservoirs have r²SCAN+rVV10's cells, which are scaled to its own minimum unless they hold layers, chains or molecules. In a limit that is rich in one of the host's elements, the monolayer sets the other's, and no further compound is considered. A method in which the monolayer is unstable against its elements has no such limits. Heights count from the bent sheet, and nearest atoms are in Å from the defect's middle, with z along the normal. Moments are Hirshfeld's. A small v is a vacancy.", "notes": ["The functionals differ over magnetic metals, and HSE06 suits them least, so formation energies from metallic Co are less sure, though the levels don't rest on that. In HSE06, r²SCAN+rVV10 and rev-vdW-DF2 that metal has 2.0, 1.7 and 1.6 μB, and a cohesion of 3.2, 4.9 and 5.2 eV an atom.", "Co_Mo–v_Se(+1) has opposed moments in HSE06, which favours them, so it may be a broken-symmetry stand-in for the true spin state. Its largest moment is 0.9 μB there, and 0.5 in r²SCAN+rVV10.", "Co_Mo–v_Se(0) has opposed moments in HSE06, which favours them, so it may be a broken-symmetry stand-in for the true spin state. Its largest moment is 1.5 μB there, and 0.5 in r²SCAN+rVV10.", "Co_Mo–v_Se(-1) is counted, in r²SCAN+rVV10 and the runs that start from it, with a net spin of 2 μB and another shape. There: One Se lies in the sheet's middle plane, in a hollow, with 1 Co at 2.24 Å and 2 Mo at 2.36 and 2.38 Å. One Co lies 0.72 Å sideways from a site of Mo, with 5 Se at 2.24, 2.31 (×2) and 2.33 (×2) Å and 2 Mo at 2.75 and 2.79 Å. A site of Se is empty, and around it Mo–Mo is 3.72 Å, against 3.30 Å in the perfect sheet. A site of Se is empty, and around it Mo–Mo is 3.72 Å, against 3.30 Å in the perfect sheet.", "Co_Mo–v_Se(-1) has another spin within 0.05 eV in HSE06, so its spin is undecided.", "Co_Mo–v_Se(-1) has opposed moments in HSE06, which favours them, so it may be a broken-symmetry stand-in for the true spin state. Its largest moment is 0.8 μB there, and 1.0 in r²SCAN+rVV10.", "Co_Mo–v_Se(-2) has opposed moments in HSE06, which favours them, so it may be a broken-symmetry stand-in for the true spin state. Its largest moment is 1.0 μB there, and 0.7 in r²SCAN+rVV10.", "In r²SCAN+rVV10 the level to the charge +2 lies well inside the valence band, and isn't listed.", "In HSE06 the charge -2 is stable over less than 0.15 eV, which is within the method's error."], "host_values": {"lattice_constants_Å": {"HSE06": [3.281], "r²SCAN+rVV10": [3.304], "rev-vdW-DF2": [3.304]}, "bonds_in_HSE06_Å": {"Mo–Se": [2.51]}, "band_gap_eV": {"HSE06": 1.98, "screened hybrid": 2.44, "r²SCAN+rVV10": 1.57, "rev-vdW-DF2": 1.49, "r²SCAN+rVV10 with spin–orbit coupling": 1.46, "G₀W₀ from r²SCAN, on HSE06's structure": 2.18}, "valence_band_from_the_vacuum_eV": {"HSE06": -5.72, "screened hybrid": -5.99, "r²SCAN+rVV10": -5.58, "rev-vdW-DF2": -5.53, "r²SCAN+rVV10 with spin–orbit coupling": -5.48}, "static_screening_length_in_r²SCAN+rVV10_Å": 49.5, "carriers_trapped_by_the_perfect_sheet": {"about": "In the same cells and methods, the sheet with no defect was searched for a pair of holes or of electrons that traps itself, from joined atoms and broken bonds, and in HSE06 for a single carrier, from a few distortions. A positive depth means that they are lower trapped than in the band, and a negative one that the state is metastable. No barrier to trapping was calculated, and none of this was checked against a measurement.", "states": [{"carriers": "an electron", "structure_in_HSE06": "No bond is made or broken. The largest moment is 0.53 μB, on Mo.", "transition": "(0/-1)", "below_the_conduction_band_eV": {"HSE06": -0.29, "screened hybrid": -0.07}}]}, "formation_energy_eV_per_formula_unit": {"HSE06": -2.31, "r²SCAN+rVV10": -2.05, "rev-vdW-DF2": -1.85}}, "formation_energy_when_neutral_eV": {"from hcp Co, bcc Mo and solid Se (P3_121)": {"HSE06": 4.91, "r²SCAN+rVV10": 4.73, "rev-vdW-DF2": 4.35}, "on the two limits": "They are lower bounds, since a guest's own compounds with the host's elements may form first, which can raise them by several eV.", "Mo-rich, with Co from hcp Co": {"HSE06": 3.76, "r²SCAN+rVV10": 3.71, "rev-vdW-DF2": 3.42}, "Se-rich, with Co from hcp Co": {"HSE06": 2.6, "r²SCAN+rVV10": 2.69, "rev-vdW-DF2": 2.5}}, "energy_to_part_it_into_its_two_neutral_defects_eV": {"HSE06": 1.73, "r²SCAN+rVV10": 1.58, "rev-vdW-DF2": 1.52}, "charge_with_the_Fermi_level_at_mid_gap": {"HSE06": "0", "screened hybrid": "0", "r²SCAN+rVV10": "0", "rev-vdW-DF2": "0"}, "charges_stable_within_the_gap": {"HSE06": [1, 0, -1, -2], "screened hybrid": [1, 0, -1, -2]}, "charge_transition_levels": [{"transition": "(+1/0)", "from_the_vacuum_eV": {"HSE06": -5.42, "screened hybrid": -5.34, "r²SCAN+rVV10": -5.36, "rev-vdW-DF2": -5.3, "r²SCAN+rVV10 with spin–orbit coupling": -5.35}, "above_the_valence_band_eV": {"HSE06": 0.3, "screened hybrid": 0.65, "r²SCAN+rVV10": 0.22, "rev-vdW-DF2": 0.24, "r²SCAN+rVV10 with spin–orbit coupling": 0.13}, "below_the_conduction_band_eV": {"HSE06": 1.68, "screened hybrid": 1.79, "r²SCAN+rVV10": 1.35, "rev-vdW-DF2": 1.26, "r²SCAN+rVV10 with spin–orbit coupling": 1.34}}, {"transition": "(0/-1)", "caution": "Some of these results are doubtful; see the notes after them.", "from_the_vacuum_eV": {"HSE06": -4.42, "screened hybrid": -4.43, "r²SCAN+rVV10": -4.52, "rev-vdW-DF2": -4.25, "r²SCAN+rVV10 with spin–orbit coupling": -4.52}, "above_the_valence_band_eV": {"HSE06": 1.3, "screened hybrid": 1.55, "r²SCAN+rVV10": 1.06, "rev-vdW-DF2": 1.29, "r²SCAN+rVV10 with spin–orbit coupling": 0.96}, "below_the_conduction_band_eV": {"HSE06": 0.68, "screened hybrid": 0.88, "r²SCAN+rVV10": 0.51, "rev-vdW-DF2": 0.21, "r²SCAN+rVV10 with spin–orbit coupling": 0.5}, "notes_on_the_results": {"caution": ["At the charge -1, r²SCAN+rVV10 has another shape or spin than HSE06, and rev-vdW-DF2 starts from that."]}}, {"transition": "(-1/-2)", "caution": "Some of these results are doubtful; see the notes after them.", "from_the_vacuum_eV": {"HSE06": -3.8, "screened hybrid": -3.78, "r²SCAN+rVV10": -3.78, "rev-vdW-DF2": -3.84, "r²SCAN+rVV10 with spin–orbit coupling": -3.78}, "above_the_valence_band_eV": {"HSE06": 1.93, "screened hybrid": 2.2, "r²SCAN+rVV10": 1.8, "rev-vdW-DF2": 1.69, "r²SCAN+rVV10 with spin–orbit coupling": 1.7}, "below_the_conduction_band_eV": {"HSE06": 0.05, "screened hybrid": 0.23, "r²SCAN+rVV10": -0.23, "rev-vdW-DF2": -0.2, "r²SCAN+rVV10 with spin–orbit coupling": -0.24}, "notes_on_the_results": {"caution": ["At the charge -1, r²SCAN+rVV10 has another shape or spin than HSE06, and rev-vdW-DF2 starts from that."]}}], "agreement_of_the_methods": "HSE06, r²SCAN+rVV10 and rev-vdW-DF2 agree on the sign of the formation energy from the elements, and span 0.56 eV, or 11% of the largest. HSE06, screened hybrid, r²SCAN+rVV10 and rev-vdW-DF2 agree on its charge at mid-gap. From the vacuum, the 4 functionals' (+1/0) levels span 0.12 eV, or 6% of HSE06's gap. From the vacuum, the 4 functionals' (0/-1) levels span 0.27 eV, or 14% of HSE06's gap. From the vacuum, the 4 functionals' (-1/-2) levels span 0.06 eV, or 3% of HSE06's gap.", "states": [{"charge": 1, "method": "HSE06", "net_spin_μB": 0, "structure": "One Co lies 0.15 Å along the normal and 0.31 Å sideways from a site of Mo, with 5 Se at 2.34, 2.36 (×2), 2.38 and 2.46 Å and 4 Mo at 3.03, 3.05, 3.27 and 3.33 Å. A site of Se is empty, and around it Mo–Mo is 3.26 Å, against 3.28 Å in the perfect sheet. The two sites are 2.51 Å apart.", "largest_moments_μB": ["Co 0.93", "Mo -0.72", "Mo 0.69", "Mo -0.30", "Mo -0.24", "Se -0.11", "Mo -0.08"], "Bader_charges_e": ["Co +0.42"], "one_electron_levels_in_the_gap_eV": {"HSE06": ["0.99: up, empty, 62% on Mo, 32% on Se, 6% on Co", "1.22: up, empty, 54% on Mo, 37% on Se, 9% on Co", "1.31: up, empty, 65% on Mo, 29% on Se, 7% on Co", "1.79: up, empty, 71% on Mo, 27% on Se", "1.97: up, empty, 56% on Se, 31% on Co, 13% on Mo", "1.10: down, empty, 57% on Mo, 32% on Se, 12% on Co", "1.27: down, empty, 62% on Mo, 28% on Se, 9% on Co", "1.77: down, empty, 74% on Mo, 22% on Se"], "r²SCAN+rVV10 with spin–orbit coupling": ["0.58 (×2): empty", "0.82 (×2): empty", "0.97 (×2): empty", "1.27 (×2): empty"]}, "charge_correction_eV": 0.71, "nearest_atoms": ["Co 0.01 -1.10 -0.21", "Se -1.57 -1.64 1.49", "Se 1.55 -1.65 1.49", "Se 1.64 -1.79 -1.73", "Se -0.01 0.99 -1.52", "Se -1.66 -1.78 -1.73", "Mo 1.62 2.14 -0.11", "Mo -1.64 2.15 -0.12", "Mo 1.64 -3.65 -0.05", "Mo -1.65 -3.65 -0.05", "Se 3.18 1.11 1.58", "Se -3.20 1.11 1.57", "Se 1.59 3.92 1.64", "Se -1.61 3.92 1.64", "Mo 3.27 -0.80 -0.08", "Mo -3.30 -0.80 -0.08", "Se -0.01 -4.62 -1.69"], "next_states_found": [{"higher_by_eV": {"HSE06": 0.07}, "net_spin_μB": 2, "structure": "One Co lies 0.16 Å along the normal and 0.35 Å sideways from a site of Mo, with 5 Se at 2.35 (×2), 2.37 (×2) and 2.46 Å and 4 Mo at 3.01 (×2) and 3.33 (×2) Å. A site of Se is empty, and around it Mo–Mo is 3.32 Å, against 3.28 Å in the perfect sheet. The two sites are 2.51 Å apart."}, {"higher_by_eV": {"HSE06": 0.5}, "net_spin_μB": 4, "structure": "One Se lies 1.65 Å inwards and 0.26 Å sideways from a site of Se, with 1 Co at 2.31 Å and 2 Mo at 2.35 Å. One Co lies 0.67 Å sideways from a site of Mo, with 5 Se at 2.31 and 2.33 (×4) Å and 2 Mo at 2.81 Å. A site of Se is empty, and around it Mo–Mo is 3.78 Å, against 3.28 Å in the perfect sheet."}]}, {"charge": 0, "method": "HSE06", "net_spin_μB": 1, "structure": "One Co lies 0.15 Å along the normal and 0.46 Å sideways from a site of Mo, with 5 Se at 2.32 (×2), 2.38 (×2) and 2.49 Å and 3 Mo at 2.92, 3.00 and 3.23 Å. A site of Se is empty, and around it Mo–Mo is 3.33 Å, against 3.28 Å in the perfect sheet. The two sites are 2.52 Å apart.", "largest_moments_μB": ["Co 1.48", "Mo 0.55", "Mo 0.39", "Mo -0.34", "Mo -0.32", "Mo -0.29", "Mo -0.26"], "Bader_charges_e": ["Co +0.53"], "one_electron_levels_in_the_gap_eV": {"HSE06": ["0.30: up, filled, 65% on Mo, 32% on Se", "1.30: up, empty, 59% on Mo, 33% on Se, 9% on Co", "1.50: up, empty, 61% on Mo, 35% on Se", "1.67: up, empty, 61% on Se, 25% on Co, 14% on Mo", "1.88: up, empty, 73% on Mo, 26% on Se", "0.05: down, filled, 69% on Mo, 29% on Se", "0.14: down, filled, 66% on Mo, 27% on Se, 7% on Co", "1.50: down, empty, 66% on Mo, 29% on Se, 5% on Co", "1.70: down, empty, 61% on Mo, 24% on Se, 15% on Co", "1.96: down, empty, 61% on Mo, 24% on Se, 16% on Co"], "r²SCAN+rVV10 with spin–orbit coupling": ["0.02: filled", "0.19: filled", "0.32: filled", "0.84: empty", "0.94: empty", "1.05: empty", "1.12: empty", "1.27: empty", "1.32: empty", "1.42: empty"]}, "nearest_atoms": ["Co -0.06 -1.17 -0.20", "Se 0.08 0.99 -1.44", "Se 1.61 -1.53 1.46", "Se -1.56 -1.64 1.50", "Se -1.67 -1.77 -1.77", "Se 1.71 -1.69 -1.71", "Mo -1.58 2.16 -0.11", "Mo 1.75 2.16 -0.10", "Mo -1.67 -3.60 -0.06", "Mo 1.74 -3.56 -0.05", "Se -3.15 1.17 1.59", "Se -1.54 3.96 1.63", "Se 1.68 3.96 1.63", "Mo -3.26 -0.72 -0.09", "Se 3.30 1.19 1.60", "Mo 3.40 -0.67 -0.09", "Se 0.06 -4.52 -1.67", "Se 0.05 -4.47 1.59"], "next_states_found": [{"higher_by_eV": {"HSE06": 0.25}, "net_spin_μB": 3, "structure": "One Se lies 1.65 Å inwards and 0.34 Å sideways from a site of Se, with 1 Co at 2.24 Å and 2 Mo at 2.36 Å. One Co lies 0.69 Å sideways from a site of Mo, with 5 Se at 2.24 and 2.32 (×4) Å and 2 Mo at 2.78 Å. A site of Se is empty, and around it Mo–Mo is 3.72 Å, against 3.28 Å in the perfect sheet."}, {"higher_by_eV": {"HSE06": 0.29}, "net_spin_μB": 3, "structure": "One Co lies 0.17 Å along the normal and 0.46 Å sideways from a site of Mo, with 5 Se at 2.32 (×2), 2.38 (×2) and 2.49 Å and 3 Mo at 2.92, 3.00 and 3.24 Å. A site of Se is empty, and around it Mo–Mo is 3.47 Å, against 3.28 Å in the perfect sheet. The two sites are 2.51 Å apart."}]}, {"charge": -1, "method": "HSE06", "net_spin_μB": 0, "structure": "One Co lies 0.16 Å along the normal and 0.53 Å sideways from a site of Mo, with 5 Se at 2.34 (×4) and 2.47 Å and 2 Mo at 2.88 Å. A site of Se is empty, and around it Mo–Mo is 3.37 Å, against 3.28 Å in the perfect sheet. The two sites are 2.51 Å apart.", "largest_moments_μB": ["Co -0.75", "Mo 0.48", "Mo 0.47", "Mo -0.41", "Mo -0.41", "Mo 0.20", "Mo 0.20"], "Bader_charges_e": ["Co +0.44"], "one_electron_levels_in_the_gap_eV": {"HSE06": ["0.04: up, filled, 60% on Mo, 35% on Se, 5% on Co", "0.42: up, filled, 63% on Mo, 30% on Se, 7% on Co", "1.70: up, empty, 67% on Mo, 27% on Se, 6% on Co", "1.74: up, empty, 69% on Mo, 26% on Se", "0.32: down, filled, 66% on Mo, 29% on Se, 5% on Co", "0.57: down, filled, 60% on Mo, 35% on Se, 6% on Co", "1.64: down, empty, 59% on Mo, 29% on Se, 12% on Co", "1.73: down, empty, 59% on Mo, 37% on Se"], "r²SCAN+rVV10 with spin–orbit coupling": ["0.20: filled", "0.31 (×2): filled", "0.44: filled", "0.85: empty", "1.20: empty", "1.35: empty", "1.39: empty", "1.42: empty"]}, "charge_correction_eV": 0.72, "nearest_atoms": ["Co 0.00 -1.21 -0.22", "Se 0.00 0.97 -1.37", "Se 1.60 -1.52 1.46", "Se -1.60 -1.52 1.46", "Se -1.71 -1.67 -1.74", "Se 1.71 -1.67 -1.74", "Mo -1.69 2.18 -0.10", "Mo 1.69 2.18 -0.10", "Mo 1.70 -3.53 -0.06", "Mo -1.70 -3.53 -0.06", "Se -1.62 4.00 1.63", "Se 1.62 4.00 1.63", "Se 3.25 1.22 1.60", "Se -3.24 1.22 1.60", "Mo 3.37 -0.65 -0.09", "Mo -3.37 -0.65 -0.09", "Se 0.00 -4.47 -1.68", "Se 0.00 -4.41 1.59"], "next_states_found": [{"higher_by_eV": {"HSE06": 0.01}, "net_spin_μB": 2, "structure": "One Se lies in the sheet's middle plane, in a hollow, with 1 Co at 2.24 Å and 2 Mo at 2.34 and 2.37 Å. One Co lies 0.72 Å sideways from a site of Mo, with 5 Se at 2.24 and 2.32 (×4) Å and 2 Mo at 2.74 and 2.78 Å. A site of Se is empty, and around it Mo–Mo is 3.69 Å, against 3.28 Å in the perfect sheet. A site of Se is empty, and around it Mo–Mo is 3.69 Å, against 3.28 Å in the perfect sheet. Its moments are opposed (a broken-symmetry state), so this isn't a true gap between multiplets."}, {"higher_by_eV": {"HSE06": 0.08}, "net_spin_μB": 0, "structure": "One Se lies 1.08 Å inwards and 0.46 Å sideways from a site of Se, with 1 Co at 2.25 Å and 2 Mo at 2.37 Å. One Co lies 0.13 Å along the normal and 0.78 Å sideways from a site of Mo, with 5 Se at 2.25 and 2.31 (×4) Å and 2 Mo at 2.72 Å. A site of Se is empty, and around it Mo–Mo is 3.55 Å, against 3.28 Å in the perfect sheet."}]}, {"charge": -2, "method": "HSE06", "net_spin_μB": 1, "structure": "One Se lies in the sheet's middle plane, in a hollow, with 1 Co at 2.23 Å and 2 Mo at 2.36 Å. One Co lies 0.74 Å sideways from a site of Mo, with 5 Se at 2.23 and 2.31 (×4) Å and 2 Mo at 2.75 Å. A site of Se is empty, and around it Mo–Mo is 3.72 Å, against 3.28 Å in the perfect sheet. A site of Se is empty, and around it Mo–Mo is 3.72 Å, against 3.28 Å in the perfect sheet.", "largest_moments_μB": ["Mo 1.01", "Mo 1.00", "Mo -0.49", "Mo -0.49", "Co -0.32", "Mo -0.13", "Mo 0.07"], "Bader_charges_e": ["Se -0.53", "Co +0.38"], "one_electron_levels_in_the_gap_eV": {"HSE06": ["0.37: up, filled, 65% on Mo, 32% on Se", "0.41 (×2): up, filled, 66% on Mo, 32% on Se", "0.43: down, filled, 69% on Mo, 27% on Se", "0.70: down, filled, 65% on Mo, 33% on Se", "1.93: down, empty, 50% on Mo, 36% on Se, 14% on Co"], "r²SCAN+rVV10 with spin–orbit coupling": ["0.47 (×2): filled", "0.49 (×2): filled", "0.67: filled"]}, "charge_correction_eV": 2.86, "nearest_atoms": ["Se 0.00 0.36 0.00", "Co 0.00 -1.88 0.00", "Se 1.67 -2.07 1.59", "Se 1.67 -2.07 -1.59", "Se -1.67 -2.07 1.59", "Se -1.67 -2.07 -1.59", "Mo -1.86 1.81 0.00", "Mo 1.86 1.81 0.00", "Mo 1.73 -4.02 0.00", "Mo -1.73 -4.02 0.00", "Se -1.66 3.62 1.69", "Se -1.66 3.62 -1.69", "Se 1.66 3.62 1.69", "Se 1.66 3.62 -1.69", "Se 3.34 0.74 1.69", "Se 3.34 0.74 -1.69", "Se -3.34 0.74 1.69", "Se -3.34 0.74 -1.69", "Mo 3.41 -1.11 0.00", "Mo -3.41 -1.11 0.00", "Se 0.00 -4.91 1.63", "Se 0.00 -4.91 -1.63"], "next_states_found": [{"higher_by_eV": {"HSE06": 0.19}, "net_spin_μB": 3, "structure": "One Se lies in the sheet's middle plane, in a hollow, with 1 Co at 2.26 Å and 2 Mo at 2.35 and 2.38 Å. One Co lies 0.74 Å sideways from a site of Mo, with 5 Se at 2.26 and 2.31 (×4) Å and 2 Mo at 2.76 Å. A site of Se is empty, and around it Mo–Mo is 3.62 Å, against 3.28 Å in the perfect sheet. A site of Se is empty, and around it Mo–Mo is 3.62 Å, against 3.28 Å in the perfect sheet. Its moments are opposed (a broken-symmetry state), so this isn't a true gap between multiplets."}, {"higher_by_eV": {"HSE06": 0.28}, "net_spin_μB": 3, "structure": "One Co lies 0.13 Å along the normal and 0.54 Å sideways from a site of Mo, with 5 Se at 2.30 (×2), 2.35 (×2) and 2.53 Å and 3 Mo at 2.89, 2.97 and 3.25 Å. A site of Se is empty, and around it Mo–Mo is 3.52 Å, against 3.28 Å in the perfect sheet. The two sites are 2.51 Å apart. Its moments are opposed (a broken-symmetry state), so this isn't a true gap between multiplets."}]}], "lowest_neutral_shapes_of_the_search": [{"method": "r²SCAN+rVV10, roughly, in the small cell", "above_the_lowest_eV": 0.0, "net_spin_μB": 1, "structure": "One Co lies 0.16 Å along the normal and 0.41 Å sideways from a site of Mo, with 5 Se at 2.31, 2.33, 2.35, 2.37 and 2.41 Å and 3 Mo at 2.95, 3.02 and 3.26 Å. A site of Se is empty, and around it Mo–Mo is 3.30 Å, against 3.30 Å in the perfect sheet. The two sites are 2.53 Å apart."}, {"method": "r²SCAN+rVV10, roughly, in the small cell", "above_the_lowest_eV": 0.1, "net_spin_μB": 3, "structure": "One Se lies 1.66 Å inwards and 0.35 Å sideways from a site of Se, with 1 Co at 2.24 Å and 2 Mo at 2.35 and 2.37 Å. One Co lies 0.68 Å sideways from a site of Mo, with 5 Se at 2.24 and 2.33 (×4) Å and 2 Mo at 2.79 Å. A site of Se is empty, and around it Mo–Mo is 3.75 Å, against 3.30 Å in the perfect sheet."}, {"method": "r²SCAN+rVV10, roughly, in the small cell", "above_the_lowest_eV": 0.12, "net_spin_μB": 1, "structure": "One Se lies 1.35 Å inwards and 0.47 Å sideways from a site of Se, with 1 Co at 2.22 Å and 2 Mo at 2.37 Å. One Co lies 0.08 Å along the normal and 0.77 Å sideways from a site of Mo, with 5 Se at 2.22 and 2.33 (×4) Å and 2 Mo at 2.73 and 2.77 Å. A site of Se is empty, and around it Mo–Mo is 3.55 Å, against 3.30 Å in the perfect sheet."}, {"method": "r²SCAN+rVV10, roughly, in the small cell", "above_the_lowest_eV": 0.77, "net_spin_μB": 1, "structure": "One Se lies 1.39 Å from the sheet's middle plane, bridging two atoms, with 1 Co at 2.34 Å, 2 Mo at 2.65 and 2.70 Å and 1 Se at 2.84 Å. One Co lies 0.26 Å along the normal and 0.41 Å sideways from a site of Mo, with 5 Se at 2.29 (×2), 2.34 and 2.37 (×2) Å and 3 Mo at 2.96, 3.02 and 3.23 Å. A site of Se is empty, and around it Mo–Mo is 3.40 Å, against 3.30 Å in the perfect sheet. A site of Se is empty, and around it Mo–Mo is 3.45 Å, against 3.30 Å in the perfect sheet."}], "run_times": ["r²SCAN+rVV10 single point in our DFT code (48 atoms): 16 s on 4 vCPUs (AMD EPYC).", "r²SCAN+rVV10 rough relaxations of the search, up to eight in turn, in our DFT code, 23 runs (47 atoms): 104 to 2,895 s each on 4 vCPUs (AMD EPYC 9755).", "relaxations with a learned potential, and not DFT (47 atoms): 5 s on one shared H100.", "relaxations with the learned potential PET-MAD, and not DFT (47 atoms): 111 s on 16 vCPUs (AMD EPYC).", "r²SCAN+rVV10 single point in our DFT code, 6 runs (107 to 108 atoms): 47 to 275 s each on 16 vCPUs (AMD EPYC, AMD EPYC 9755, Intel Xeon 6975P-C).", "r²SCAN+rVV10 relaxation in our DFT code, 22 runs (107 atoms): 136 to 595 s each on 16 vCPUs (AMD EPYC 9755, Intel Xeon 6975P-C).", "HSE06 single point in our DFT code (108 atoms): 18 s on one H200.", "HSE06 relaxation in our DFT code, 22 runs (107 atoms): 17 to 163 s each on one H100.", "HSE06 search for a lower electronic state in our DFT code, 5 runs (107 atoms): 70 to 136 s each on one H100.", "r²SCAN+rVV10 search for a lower electronic state in our DFT code, 5 runs (107 atoms): 939 to 3,180 s each on 16 vCPUs (AMD EPYC 9755, Intel Xeon 6975P-C).", "screened hybrid single point in our DFT code (108 atoms): 43 s on one H200.", "screened hybrid single point with a search for a lower electronic state in our DFT code, 4 runs (107 atoms): 181 to 234 s each on one H100.", "rev-vdW-DF2 single point in our DFT code (108 atoms): 30 s on 16 vCPUs (AMD EPYC).", "rev-vdW-DF2 relaxation with a search for a lower electronic state in our DFT code, 4 runs (107 atoms): 324 to 426 s each on 16 vCPUs (AMD EPYC 9755, Intel Xeon 6975P-C).", "r²SCAN+rVV10 spin–orbit single point in our DFT code (108 atoms): 20 s on one H200.", "r²SCAN+rVV10 spin–orbit single point with a search for a lower electronic state in our DFT code, 4 runs (107 atoms): 69 to 77 s each on one H100."]}